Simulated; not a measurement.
{"formula": "Co8RuSe8", "space_group": "Fm-3m", "property": "electric field gradients and quadrupole couplings", "method": {"name": "r²SCAN", "program": "dft", "known_error": "In our tests on 74 crystals, none a known magnet or with a U, 83 quadrupole couplings lay typically 10% from the measured ones, but small ones can be far off, and in four salts with nearly degenerate d orbitals Fe's Mössbauer splittings were mostly 1.6 to 3 times too large."}, "notes": ["The gradients are for atoms at rest. Vzz is the tensor's principal value of largest size. A coupling is the size of eQVzz/h, for the isotope's tabulated quadrupole moment Q (Stone, IAEA, INDC(NDS)-0833, 2021). A site's number counts its element's sites in the structure's order.", "The remaining notes are on the crystal's structure and ground state.", "r²SCAN can give a metal moments that are too large, or that the real one lacks, and can choose the wrong order.", "r²SCAN puts the magnetic metals Cr, Fe and Co too low in energy beside many of their compounds, so this crystal's energy above the hull may be too high."], "caution": "Some of these results are doubtful; see the notes after them.", "values": {"sites": {"Co": {"Vzz_1e21_V_per_m2": 0.97, "asymmetry": 0.64, "Vzz_axis": "at 56° to its shortest bond (to Se)", "isotope": "59Co", "quadrupole_coupling_size_MHz": 9.84, "highest_NQR_line_MHz": 2.02}, "Ru": {"Vzz_1e21_V_per_m2": -1.05, "asymmetry": 0.0, "isotope": "101Ru", "quadrupole_coupling_size_MHz": 11.7, "highest_NQR_line_MHz": 3.51}, "Se1": {"Vzz_1e21_V_per_m2": -3.33, "asymmetry": 0.0}, "Se2": {"Vzz_1e21_V_per_m2": -2.32, "asymmetry": 0.3}}}, "structure": {"cell": {"a": 10.437}, "sites": [["Co", "32f", 0.3782, 0.3782, 0.3782], ["Ru", "4a", 0, 0, 0], ["Se", "8c", 0.25, 0.25, 0.25], ["Se", "24e", 0.2374, 0, 0]], "relaxed_in": "r²SCAN", "starting_structure": "a guess, made by putting other elements into another crystal's structure, and relaxing or resizing it with learned potentials"}, "ground_state": {"method": "r²SCAN", "program": "dft", "energy_above_hull_meV_per_atom": 80, "magnetic_order": "antiferromagnetic", "kind_of_order_is_decided_in_this_method": false}, "notes_on_the_results": {"notes": ["By Löwdin's projections, Co's d orbitals hold 7.91 electrons, and dxy + dx²−y² − (dxz + dyz)/2 − dz² is +0.04, with z along the axis of Vzz. These counts move charge from anions to cations, so they compare only between sites with like neighbours, and to about 0.03 electron. A positive imbalance makes Vzz more positive, but uneven p orbitals, which aren't counted, often outweigh it.", "At Ru, Se1 and Se2, a coarser mesh of k-points may change the gradient by up to a quarter, or by 0.04 × 10²¹ V/m² where it is small.", "The gradients are those of the magnetic state, whose order, uneven filling of the orbitals or slight distortion can give a site a gradient or an asymmetry that the structure's symmetry forbids. Where it makes a site's atoms differ, the largest is given. Vzz runs from −2.32 to −0.87 at Se2. An NQR line leaves out the hyperfine field of that order, which would split it.", "The remaining notes are on the crystal's structure and ground state.", "The magnetic order is undecided, since the states that were compared may fill their orbitals differently."]}, "run_times": {"this_property": ["r²SCAN single point with electric field gradients, 2 runs (17 atoms, spin-polarised): 82 s (7×7×7 k-mesh) and 2.6 min (9×9×9 k-mesh) on 16 vCPUs (Intel Xeon).", "r²SCAN single point (17 atoms, 7×7×7 k-mesh, spin-polarised): 97 s on 16 vCPUs (Intel Xeon).", "Together these used 89 vCPU-minutes."]}}